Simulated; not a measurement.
{"formula": "Y2Cu2O5", "space_group": "C2/m", "property": "band gap and magnetic moments under pressure", "method": {"name": "r²SCAN, from cells of slightly less and more volume with the shape and atoms relaxed, at 0 K", "program": "dft", "known_error": "In our tests of r²SCAN on nine mostly stiff crystals without moments, the gap's dE/d ln V was on average 1.0 eV from the measured one and its dE/dP 7 meV per GPa, though a soft crystal's error per GPa can be many times that, and those tests say nothing of a magnet's slopes."}, "notes": ["The remaining notes are on the crystal's structure and ground state.", "r²SCAN can choose the wrong magnetic order, or give one to a crystal that really has none."], "caution": "Some of these results are doubtful; see the notes after them.", "structure": {"cell": {"a": 12.34, "b": 3.894, "c": 4.89, "beta": 111.68}, "sites": [["Y", "4i", 0.3816, 0, 0.0977], ["Cu", "4i", 0.1033, 0, 0.3983], ["O", "2a", 0, 0, 0], ["O", "4i", 0.1903, 0, 0.8042], ["O", "4i", 0.4096, 0, 0.6245]], "relaxed_in": "r²SCAN", "starting_structure": "a calculated one from the Alexandria database"}, "values": {"gap_slope_with_pressure_meV_per_GPa": -1.8, "gap_slope_with_log_volume_eV": 0.24, "least_direct_gap_slope_with_log_volume_eV": -0.25, "log_moment_slope_with_log_volume": 0.08, "hydrostatic_bulk_modulus_GPa": 134}, "ground_state": {"method": "r²SCAN", "program": "dft", "energy_above_hull_meV_per_atom": 61, "band_gap_eV": 0.95, "magnetic_order": "antiferromagnetic"}, "notes_on_the_results": {"notes": ["With 2% less and more volume (steps of 0.02 in ln V), and the shape and atoms relaxed, in the same magnetic order, the pressure changes by +2.78 and −2.59 GPa, which is a bulk modulus of 134 GPa. Each 1% of volume changes a by 0.56%, b by 0.27% and c by 0.32%, and the angles too.", "The r²SCAN gap changes by −6 meV when squeezed and by +4 meV when stretched, so dE/d ln V is 0.24 eV and dE/dP is −1.8 meV per GPa.", "The least direct gap changes by +4 meV when squeezed and by −6 meV when stretched, so its dE/d ln V is −0.25 eV and its dE/dP is 1.9 meV per GPa.", "The integral of the spin density's size, which is 0.16 μB per atom, changes by −0.17% when squeezed and by +0.16% when stretched, so d ln m/d ln V is 0.08.", "A slope of under 1 eV in the volume is within the method's error, so even its sign is unsure.", "The remaining notes are on the crystal's structure and ground state.", "Another structure of this formula, a measured one (COD 1539599) in space group Pna2_1, lies 30 meV per atom below the crystal.", "Without a U, the gap in r²SCAN of a compound with moments on an open d shell can be several times too narrow."]}, "run_times": {"this_property": ["r²SCAN relaxation in a fixed cell, 9 runs (18 atoms, 180 k-points, spin-polarised): from 16 s (1 step) to 59 s (5 steps) on 16 vCPUs (AMD EPYC), summing to 6.0 min.", "r²SCAN single point with band energies, 3 runs (18 atoms, 180 k-points, spin-polarised): from 15 s (bands at 95 k-points) to 28 s (bands at 79 k-points) on 16 vCPUs (AMD EPYC), summing to 71 s.", "Together these used 1.9 vCPU-hours."]}}